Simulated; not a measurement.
{"material": "amorphous SiO₂/largely crystalline HfO₂ with an oxide layer of 75% Al and 25% P", "family": "dipole layers between amorphous silica and largely crystalline hafnia", "design": {"dopant": "Al", "codopant": "P", "share": 25}, "added_cations_1e14_per_cm2": {"Al": 5.44, "P": 1.81}, "method": "Learned potentials made this structure. NEP89 quenched the two films, and PET-MAD relaxed them, and then, with every mass set to 25 u, melted the middle of the stack at 5000 K, held it at 3200 K for 4.5 ps, cooled it to 1400 K in 9 ps and then to 100 K, and relaxed it. r²SCAN at 500 eV (PAW, Γ point, dipole correction) then relaxed it for up to 12 steps, towards 0.12 eV/Å. Atoms tagged 0 stayed where the potentials put them, and those tagged 2 moved as one body. The undoped stacks' and crystalline oxides' values were calculated beforehand in the DFT code, with the same PAW files. A threshold shift is the vacuum step of a blank, which is the same stack with a layer of HfO₂, less this stack's. In trials with P alone, no chain of bonds joined the silica to the hafnia in 3 of 16 cells. The shift of such a cell is that of two separate faces with the oxide between them, and not of a bonded gate stack.", "check_against_measurements": "This method missed its check: for six elements, differences between mean shifts were 0.32 V off, where 0.25 was allowed and predicting no change gives 0.44. That supports a large change's direction, and not its size. The other quantities are unchecked. Measured with Al alone, in other stacks: +40 mV for each 10¹⁴/cm² (Suarez-Segovia et al., IEEE Electron Device Letters), and +0.12 V for 0.56 nm of its oxide (Zheng et al., IEEE Transactions on Electron Devices, 2022). No measured shift was compared for P.", "limits": "There is no silicon channel, gate metal or fixed charge, and the layer was put at the interface by hand. The potentials have no explicit long-range electrostatics. PET-MAD's energies favour large dipoles more than r²SCAN's do, so it probably exaggerates differences between layers. The slab's free faces can set its gap. The melt's height is fixed by an assumed volume for each oxide, which the added thickness mostly repeats.", "note": "This is one small glass. Its step scatters from glass to glass by 0.6 to 1.2 V, depending on the layer, so only the mean of many is a prediction. A state's shares are as the DFT code divides it among the atoms, and another division would give other shares.", "zero_of_the_shifts": "The blank only adds HfO₂ to HfO₂, which should shift nothing, yet its vacuum step lies 0.26 ± 0.05 V from that of the stack with no layer, for an unknown cause. So the zero of these shifts is unsure by about that much, and those from the blank were mostly more negative than the measured ones.", "threshold_shift_of_all_cells_V": {"mean": 0.041, "standard_error": 0.094, "cells": 127, "mean_from_the_stack_with_no_layer": 0.302}, "r2SCAN": {"vacuum_step_hafnia_less_silica_eV": -2.188, "slab_gap_eV": 3.169, "highest_filled_state_shares": {"Si": 0.02, "O": 0.96, "Hf": 0.0, "Al": 0.02, "P": 0.0}, "lowest_empty_state_shares": {"Si": 0.0, "O": 0.39, "Hf": 0.61, "Al": 0.0, "P": 0.0}, "threshold_shift_V": 0.77, "largest_force_left_eV_per_angstrom": 0.034, "dopants": {"Al": {"effective_coordination_number": 4.05, "oxygen_bond_angstrom": 1.789, "share_of_its_oxygens_on_Si": 0.45, "share_of_its_oxygens_on_Hf": 0.55}, "P": {"effective_coordination_number": 3.92, "oxygen_bond_angstrom": 1.526, "share_of_its_oxygens_on_Si": 0.14, "share_of_its_oxygens_on_Hf": 0.43}}, "Si_O_Si_bridges": 39, "oxygens_on_one_Si": 18, "O_O_bonds": 0}, "structure_from_the_learned_potentials": {"cell_angstrom": [10.5, 10.5, 29.0], "elements": "Si O O Si Si Si Si O O Si Si O Si O O O O O O Si O O Si O O O O Si O Si O Si O O O O O O Si O O O Si O Si O Si Si O Si O Si Si O O Si O O O O O O O Si O Si O O O O O O O O O Hf Hf Hf O O O Hf O Hf O Hf O Hf Hf Hf O O O Hf O O Hf Hf O O Hf Hf O O O Hf O O Hf O O Hf O O O O O Hf Hf O O Hf O O Hf O O Hf Hf O O O O O O O O O O O Hf O O O Al Al O Al O O O Al O O Al O P P O O O O O Al O O", "tags": "0001100000110101011101100110010111110111010011111000110111100100101010101212122222122221221121121121212111221112112121221122122221112112112111221111111111111111111111", "positions_angstrom": [[0.76, 0.581, 5.964], [4.452, 4.374, 8.13], [8.65, 3.185, 6.853], [2.762, 0.939, 10.926], [9.454, 4.761, 10.607], [4.683, 7.5, 6.663], [5.706, 1.906, 6.056], [0.191, 9.733, 6.67], [2.17, 0.05, 5.311], [8.631, 1.666, 6.264], [3.538, 8.631, 12.286], [7.097, 6.805, 9.28], [9.533, 9.768, 7.813], [9.416, 2.328, 13.354], [4.379, 6.017, 6.05], [2.237, 2.203, 11.834], [1.183, 1.844, 6.889], [5.294, 0.812, 14.55], [7.899, 1.784, 15.498], [7.719, 7.21, 10.724], [5.341, 3.475, 5.792], [3.794, 7.79, 10.861], [3.941, 1.334, 19.073], [3.704, 10.429, 7.566], [3.813, 7.754, 8.019], [4.754, 8.757, 13.395], [0.384, 4.144, 11.083], [9.352, 4.511, 7.457], [2.787, 3.875, 6.153], [1.878, 3.769, 11.553], [4.206, 8.718, 5.673], [9.301, 1.46, 14.726], [0.312, 9.26, 11.883], [6.882, 5.515, 14.456], [6.748, 6.51, 11.801], [9.165, 6.372, 10.807], [7.197, 1.58, 5.514], [2.477, 7.85, 13.231], [3.144, 4.497, 9.142], [5.247, 1.178, 20.041], [8.646, 0.603, 7.506], [5.874, 10.341, 9.527], [1.56, 3.396, 7.1], [2.054, 3.38, 8.646], [2.981, 7.532, 9.432], [3.24, 4.183, 10.714], [0.692, 9.536, 10.354], [5.727, 10.012, 13.727], [2.945, 5.432, 15.255], [7.62, 7.162, 7.812], [9.89, 1.242, 5.271], [4.726, 0.668, 8.596], [6.964, 10.315, 10.801], [3.31, 10.184, 11.803], [8.622, 8.436, 7.809], [3.108, 4.503, 13.911], [6.881, 9.3, 14.748], [3.86, 1.382, 9.791], [7.906, 1.13, 10.898], [9.582, 4.357, 9.053], [0.354, 4.46, 6.821], [1.469, 0.444, 10.14], [4.675, 0.869, 5.336], [4.265, 4.461, 6.505], [9.962, 9.776, 9.348], [3.661, 10.243, 5.941], [2.528, 5.99, 9.161], [8.454, 5.859, 7.228], [1.63, 8.392, 9.613], [5.608, 1.663, 7.673], [7.714, 8.834, 10.81], [6.298, 7.531, 6.925], [4.775, 4.853, 20.123], [6.602, 1.495, 23.727], [7.48, 4.409, 19.499], [5.163, 1.494, 22.201], [5.902, 4.588, 18.181], [10.419, 4.989, 22.197], [6.276, 10.242, 21.914], [9.046, 4.988, 23.665], [3.75, 6.749, 21.722], [10.414, 1.493, 22.198], [6.208, 6.511, 18.83], [5.161, 8.495, 22.207], [3.748, 10.247, 21.719], [7.749, 10.242, 23.299], [9.008, 3.233, 21.714], [6.401, 4.808, 12.705], [7.752, 6.741, 23.299], [7.752, 3.238, 23.297], [1.689, 0.115, 14.076], [8.207, 4.012, 11.421], [3.79, 8.499, 23.679], [0.752, 6.742, 19.007], [9.609, 2.907, 17.997], [9.002, 6.743, 21.715], [9.534, 10.069, 19.549], [6.232, 9.923, 19.249], [1.35, 8.494, 23.726], [2.278, 5.66, 19.843], [2.499, 6.743, 23.304], [8.634, 2.751, 19.611], [6.285, 3.242, 21.906], [6.723, 2.858, 13.226], [2.469, 1.768, 19.606], [2.97, 3.838, 19.775], [1.035, 3.241, 21.906], [6.607, 4.989, 23.727], [3.391, 3.654, 16.585], [0.964, 6.931, 16.967], [9.278, 6.932, 18.108], [2.501, 3.241, 23.3], [2.893, 8.849, 16.316], [2.851, 3.026, 14.624], [1.028, 6.743, 21.913], [7.852, 8.759, 19.621], [1.026, 10.244, 21.913], [8.169, 6.524, 19.648], [2.497, 10.244, 23.303], [9.042, 8.493, 23.67], [10.468, 8.362, 20.071], [0.825, 1.922, 17.857], [3.792, 1.494, 23.675], [3.757, 3.24, 21.718], [4.102, 6.804, 19.493], [6.277, 6.744, 21.916], [1.355, 4.991, 23.726], [10.413, 8.494, 22.199], [5.168, 4.991, 22.202], [2.54, 7.999, 18.922], [2.52, 1.703, 16.664], [5.09, 8.508, 20.092], [8.998, 10.244, 21.712], [10.057, 5.33, 20.027], [7.832, 0.88, 19.259], [6.602, 8.492, 23.729], [4.066, 5.366, 17.767], [0.781, 10.304, 18.179], [1.349, 1.497, 23.728], [0.326, 8.19, 14.855], [2.175, 7.492, 15.2], [10.261, 1.46, 20.055], [3.795, 4.992, 23.671], [9.042, 1.488, 23.672], [0.326, 9.611, 13.629], [1.839, 1.508, 14.997], [5.341, 3.31, 16.104], [2.462, 9.458, 17.885], [8.975, 6.329, 15.44], [6.363, 9.536, 17.238], [6.759, 7.314, 16.177], [6.294, 2.221, 14.928], [4.522, 4.697, 13.193], [9.416, 10.428, 14.257], [8.152, 2.33, 12.162], [4.372, 2.851, 18.435], [7.542, 5.996, 15.718], [7.202, 8.856, 16.166], [0.164, 1.829, 15.72], [7.355, 4.994, 16.823], [1.912, 4.688, 12.887], [3.936, 10.422, 18.331], [8.674, 8.915, 16.515], [9.901, 7.555, 16.324], [6.276, 10.403, 12.279], [1.833, 3.737, 18.029]]}, "structure_after_r2SCAN": {"cell_angstrom": [10.5, 10.5, 29.0], "elements": "Si O O Si Si Si Si O O Si Si O Si O O O O O O Si O O Si O O O O Si O Si O Si O O O O O O Si O O O Si O Si O Si Si O Si O Si Si O O Si O O O O O O O Si O Si O O O O O O O O O Hf Hf Hf O O O Hf O Hf O Hf O Hf Hf Hf O O O Hf O O Hf Hf O O Hf Hf O O O Hf O O Hf O O Hf O O O O O Hf Hf O O Hf O O Hf O O Hf Hf O O O O O O O O O O O Hf O O O Al Al O Al O O O Al O O Al O P P O O O O O Al O O", "tags": "0001100000110101011101100110010111110111010011111000110111100100101010101212122222122221221121121121212111221112112121221122122221112112112111221111111111111111111111", "positions_angstrom": [[0.76, 0.581, 5.964], [4.452, 4.374, 8.13], [8.65, 3.185, 6.853], [2.824, 0.882, 10.897], [9.556, 4.768, 10.588], [4.683, 7.5, 6.663], [5.706, 1.906, 6.056], [0.191, 9.733, 6.67], [2.17, 0.05, 5.311], [8.631, 1.666, 6.264], [3.723, 8.576, 12.165], [7.12, 6.75, 9.276], [9.533, 9.768, 7.813], [9.692, 2.124, 13.158], [4.379, 6.017, 6.05], [2.272, 2.129, 11.817], [1.183, 1.844, 6.889], [5.642, 0.603, 14.582], [8.286, 1.641, 15.37], [7.77, 7.166, 10.703], [5.341, 3.475, 5.792], [3.956, 7.766, 10.736], [4.383, 0.93, 18.801], [3.704, 10.429, 7.566], [3.813, 7.754, 8.019], [4.948, 8.669, 13.267], [0.483, 4.181, 11.074], [9.352, 4.511, 7.457], [2.787, 3.875, 6.153], [1.943, 3.703, 11.536], [4.206, 8.718, 5.673], [9.657, 1.29, 14.559], [0.416, 9.103, 11.814], [7.19, 5.181, 14.282], [6.851, 6.431, 11.802], [9.234, 6.363, 10.789], [7.197, 1.58, 5.514], [2.696, 7.678, 13.031], [3.155, 4.477, 9.137], [5.702, 0.774, 19.765], [8.646, 0.603, 7.506], [5.887, 10.324, 9.499], [1.56, 3.396, 7.1], [2.054, 3.38, 8.646], [3.026, 7.492, 9.407], [3.287, 4.121, 10.693], [0.751, 9.47, 10.304], [5.982, 9.852, 13.648], [3.349, 5.15, 15.118], [7.62, 7.162, 7.812], [9.89, 1.242, 5.271], [4.726, 0.668, 8.596], [7.041, 10.278, 10.704], [3.475, 10.128, 11.693], [8.622, 8.436, 7.809], [3.385, 4.257, 13.754], [7.197, 9.035, 14.522], [3.886, 1.408, 9.775], [8.027, 1.063, 10.741], [9.582, 4.357, 9.053], [0.354, 4.46, 6.821], [1.524, 0.384, 10.134], [4.675, 0.869, 5.336], [4.265, 4.461, 6.505], [10.006, 9.758, 9.333], [3.661, 10.243, 5.941], [2.539, 5.96, 9.181], [8.454, 5.859, 7.228], [1.682, 8.349, 9.564], [5.608, 1.663, 7.673], [7.761, 8.784, 10.74], [6.298, 7.531, 6.925], [5.254, 4.437, 19.855], [7.098, 1.062, 23.436], [7.921, 3.967, 19.205], [5.659, 1.061, 21.911], [6.355, 4.192, 17.887], [10.915, 4.556, 21.906], [6.772, 9.81, 21.624], [9.542, 4.555, 23.375], [4.246, 6.316, 21.431], [10.91, 1.06, 21.908], [6.659, 6.111, 18.564], [5.657, 8.062, 21.916], [4.244, 9.814, 21.428], [8.245, 9.809, 23.009], [9.504, 2.801, 21.423], [6.62, 4.617, 12.518], [8.248, 6.308, 23.009], [8.248, 2.806, 23.007], [2.017, -0.166, 13.901], [8.354, 3.927, 11.376], [4.286, 8.066, 23.388], [1.216, 6.316, 18.718], [10.06, 2.544, 17.762], [9.498, 6.311, 21.424], [9.989, 9.635, 19.247], [6.688, 9.519, 19.006], [1.846, 8.061, 23.436], [2.737, 5.251, 19.608], [2.995, 6.311, 23.013], [9.074, 2.319, 19.34], [6.781, 2.809, 21.615], [6.969, 2.657, 13.112], [2.922, 1.371, 19.357], [3.442, 3.438, 19.528], [1.531, 2.808, 21.616], [7.103, 4.557, 23.436], [3.784, 3.332, 16.37], [1.361, 6.552, 16.691], [9.711, 6.586, 17.84], [2.997, 2.808, 23.01], [3.335, 8.485, 16.055], [3.228, 2.754, 14.414], [1.524, 6.31, 21.623], [8.303, 8.337, 19.37], [1.522, 9.812, 21.622], [8.612, 6.11, 19.361], [2.993, 9.812, 23.012], [9.538, 8.06, 23.379], [10.945, 7.945, 19.787], [1.264, 1.551, 17.614], [4.288, 1.061, 23.385], [4.253, 2.807, 21.427], [4.555, 6.392, 19.22], [6.773, 6.311, 21.625], [1.851, 4.558, 23.436], [10.909, 8.061, 21.908], [5.664, 4.558, 21.912], [2.983, 7.579, 18.638], [2.939, 1.359, 16.412], [5.556, 8.091, 19.82], [9.494, 9.811, 21.422], [10.512, 4.917, 19.728], [8.3, 0.443, 18.974], [7.098, 8.06, 23.439], [4.483, 4.971, 17.566], [1.224, 9.895, 17.891], [1.845, 1.064, 23.437], [0.673, 7.961, 14.72], [2.519, 7.184, 14.966], [10.72, 1.027, 19.768], [4.291, 4.559, 23.381], [9.538, 1.055, 23.382], [0.605, 9.376, 13.543], [2.219, 1.244, 14.766], [5.783, 3.116, 15.961], [2.893, 9.058, 17.626], [9.348, 6.072, 15.123], [6.729, 9.2, 17.006], [7.13, 7.008, 15.913], [6.677, 2.021, 14.794], [4.734, 4.462, 12.945], [9.736, 10.24, 14.184], [8.368, 2.189, 12.037], [4.807, 2.437, 18.173], [7.94, 5.699, 15.474], [7.566, 8.546, 15.918], [0.571, 1.636, 15.482], [7.852, 4.721, 16.609], [2.056, 4.535, 12.927], [4.351, 10.014, 18.082], [9.033, 8.593, 16.282], [10.276, 7.228, 16.111], [6.444, 10.387, 12.219], [2.253, 3.368, 17.811]]}, "run_times": ["melt and quench of 2 cells with the learned potential PET-MAD, 64 runs (166 atoms): 2,057 to 5,194 s each on 4 vCPUs (AMD EPYC, Intel Xeon).", "r²SCAN relaxation, 127 runs (166 atoms): 99 to 726 s each on 16 vCPUs (AMD EPYC, Intel Xeon).", "HSE06 single point, 4 runs (166 atoms): 439 to 823 s each on 16 vCPUs (AMD EPYC, Intel Xeon)."]}